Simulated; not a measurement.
{"formula": "AlAs", "space_group": "F-43m", "property": "sound speeds, the Debye temperature, and rough estimates of the thermal conductivity", "method": {"name": "Christoffel's equation for sound, starting from the crystal as relaxed in revPBE", "program": "dft", "run_in": "revPBE", "by_quantity": ["Debye temperature, longitudinal speed of sound, transverse speed of sound: revPBE, from the elastic constants"], "in_general": "The elastic constants, from strained cells in the ground state's own method, give the speeds and the Debye temperature. Cahill's model gives the conductivity of a glass, and Slack's formula a rough one for the crystal, with no scattering calculated and the anharmonicity guessed from Poisson's ratio. In our test on 51 measured crystals, with r²SCAN's elastic constants, Slack's was typically off by a factor of 2.6, either way. The ground state's own program gives the stresses. Our own scripts fit the elastic constants to them, and apply the published formulas."}, "structure": {"cell": {"a": 5.76}, "sites": [["Al", "4a", 0, 0, 0], ["As", "4c", 0.25, 0.25, 0.25]], "relaxed_in": "revPBE", "starting_structure": "a measured one from the Crystallography Open Database"}, "values": {"longitudinal_sound_speed_of_a_polycrystal_in_km/s": 5.76, "shear_sound_speed_of_a_polycrystal_in_km/s": 3.35, "Debye_mean_of_the_sound_speeds_in_km/s": 3.69, "highest_sound_speed_in_any_direction_in_km/s": 6.11, "lowest_sound_speed_in_any_direction_in_km/s": 2.79, "acoustic_impedance_of_a_polycrystal_in_MRayl": 20.4, "Debye_temperature_from_the_elastic_constants_in_K": 381, "least_lattice_thermal_conductivity_at_300_K_by_Cahill's_model_in_W/(m_K)": 0.76, "lattice_thermal_conductivity_at_300_K_by_Slack's_formula_in_W/(m_K)": 25.2}, "notes_on_the_results": {"notes": ["Sound, from the elastic constants by the DFT code's revPBE: in a polycrystal 5.76 km/s lengthwise and 3.35 in shear, from a bulk modulus of 64.6 GPa, a shear modulus of 39.7 GPa and a density of 3.54 g/cm³. Its acoustic impedance is 20.4 MRayl.", "The three waves' speeds in km/s are 5.35, 3.78 and 3.78 along a. Over all directions they range from 2.79 to 6.11.", "Debye temperature: 381 K, from a mean speed of 3.69 km/s, which is over the single crystal's directions and weights the slowest waves most.", "Cahill's model gives 0.76 W/(m K) at 300 K for the conductivity that its lattice would have as a glass, which is roughly the least that it could have.", "Slack's formula gives 25 W/(m K) at 300 K, for 2 atoms in the primitive cell and a Grüneisen parameter of 1.48, which is only guessed from Poisson's ratio, 0.24. No scattering of phonons was calculated."]}, "run_times": {"this_calculation": ["revPBE relaxation in a fixed cell for the elastic constants, 2 runs (2 atoms, 7×7×7 k-mesh, 3 steps): 4 to 6 s each on 4 vCPUs (Intel Xeon)."]}}